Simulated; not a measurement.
{"formula": "MgZnSi2P4", "space_group": "I-4", "property": "core-level binding energy in X-ray photoemission", "of": {"line": "Si 2p3/2"}, "method": {"name": "HSE06 without the valence electrons' spin–orbit coupling, with a core electron taken out of one atom in a supercell of 64 atoms, and the valence electrons relaxed (ΔSCF)", "program": "dft", "known_error": "In our tests without moments, this calculation in HSE06 missed 25 measured lines of B to Ti by 0.45 eV on average, mostly on the low side."}, "notes": ["The hole leaves the supercell charged. The DFT code adds 0.22 eV for its periodic images, with the electrons' permittivity of 8.6 to 8.7 that it gives in r²SCAN.", "Counted from the valence band's top, an energy tells as much of that top as of the atom's charge, and a spectrum that is counted from the Fermi level would lie higher.", "The sites of Si are numbered as the structure lists them, and a value without a site is the mean over its atoms.", "The energies are the calculation's own, with no measured line to set their scale. In the supercell, the DFT code's search for a lower state of the electrons was off. Satellites, vibrations and surfaces are left out.", "The remaining notes are on the crystal's structure and ground state.", "The gap in r²SCAN is typically 20 to 30% too narrow, by our tests."], "values": {"binding_energy_from_the_valence_band_top_eV": 99.54, "binding_energy_from_the_valence_band_top_by_site_eV": {"Si1": 99.47, "Si2": 99.6}, "counted_from": "the valence band's top"}, "structure": {"cell": {"a": 5.525, "c": 10.435}, "sites": [["Mg", "2a", 0, 0, 0], ["Zn", "2c", 0, 0.5, 0.25], ["Si", "2b", 0, 0, 0.5], ["Si", "2d", 0, 0.5, 0.75], ["P", "8g", 0.2201, 0.2413, 0.6289]], "relaxed_in": "r²SCAN", "starting_structure": "a calculated one from the Open Quantum Materials Database"}, "ground_state": {"method": "r²SCAN", "program": "dft", "energy_above_hull_meV_per_atom": 16, "magnetic_order": "none"}, "notes_on_the_results": {"notes": ["The same calculation in plain r²SCAN gives a mean of 101.46 eV. Part of that difference is the core's own, and alike in all of the element's crystals."]}, "run_times": {"this_property": ["HSE06 single point (8 atoms, 72 k-points): 11 s on 16 vCPUs (AMD EPYC).", "r²SCAN DFPT permittivity and Born charges with their ground state (8 atoms, 128 k-points, 128-point k-mesh for the density and further k-points of its own for the field's response): 13 s on 16 vCPUs (AMD EPYC).", "pydefect, image-charge correction: 2 s on 4 vCPUs (AMD EPYC).", "HSE06 ΔSCF core-level binding energy from a ground state and a spin-polarised core-hole run, 2 runs (64 atoms, 9 k-points): 13 to 22 min each on 32 vCPUs (AMD EPYC).", "r²SCAN single point (8 atoms, 72 k-points): 3 s on 4 vCPUs (AMD EPYC).", "r²SCAN ΔSCF core-level binding energy from a ground state and a spin-polarised core-hole run, 2 runs (64 atoms, 9 k-points): 75 to 77 s each on 16 vCPUs.", "Together these used 19 vCPU-hours."]}}